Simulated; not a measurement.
{"formula": "Ag3In(PO4)2", "space_group": "C2/m", "property": "electric field gradients and quadrupole couplings", "method": {"name": "r²SCAN", "program": "dft", "known_error": "In our tests on 74 crystals, 83 quadrupole couplings of various elements lay typically 10% from the measured ones, and within 25% four times in five, though small ones can be far off."}, "notes": ["The gradients are for atoms at rest. Vzz is the tensor's principal value of largest size. A coupling is the size of eQVzz/h, for the isotope's tabulated quadrupole moment Q (Stone, IAEA, INDC(NDS)-0833, 2021). A site's number counts its element's sites in the structure's order.", "Spin–orbit coupling is left out, which can move the gradients at and beside In. In our tests it moved some heavy elements' by next to nothing, and Bi's in Bi₂Se₃ by over half.", "The remaining notes are on the crystal's structure and ground state.", "r²SCAN puts Cu's and Ag's filled d levels too high, so such a compound's gap is typically 0.8 to 1.5 eV too narrow, and can close."], "caution": "Some of these results are doubtful; see the notes after them.", "structure": {"cell": {"a": 8.73, "b": 5.52, "c": 7.36, "beta": 94.53}, "sites": [["Ag", "2a", 0, 0, 0], ["Ag", "4i", 0.3378, 0, 0.8298], ["In", "2c", 0, 0, 0.5], ["P", "4i", 0.3386, 0, 0.2926], ["O", "4i", 0.2384, 0, 0.4528], ["O", "4i", 0.2415, 0, 0.109], ["O", "8j", 0.0544, 0.274, 0.7032]], "relaxed_in": "r²SCAN", "starting_structure": "a calculated one from the Materials Project"}, "values": {"sites": {"Ag1": {"Vzz_1e21_V_per_m2": -13.4, "asymmetry": 0.6}, "Ag2": {"Vzz_1e21_V_per_m2": -9.41, "asymmetry": 0.63}, "In": {"Vzz_1e21_V_per_m2": 3.82, "asymmetry": 0.16, "Vzz_axis": "at 66° to its shortest bond (to O)", "isotope": "115In", "quadrupole_coupling_size_MHz": 71.3, "highest_NQR_line_MHz": 11.9}, "P": {"Vzz_1e21_V_per_m2": -0.82, "asymmetry": 0.96}, "O1": {"Vzz_1e21_V_per_m2": 10.2, "asymmetry": 0.51, "isotope": "17O", "quadrupole_coupling_size_MHz": 6.33, "highest_NQR_line_MHz": 1.82}, "O2": {"Vzz_1e21_V_per_m2": 9.22, "asymmetry": 0.45, "isotope": "17O", "quadrupole_coupling_size_MHz": 5.71, "highest_NQR_line_MHz": 1.65}, "O3": {"Vzz_1e21_V_per_m2": 9.11, "asymmetry": 0.41, "isotope": "17O", "quadrupole_coupling_size_MHz": 5.64, "highest_NQR_line_MHz": 1.64}}}, "ground_state": {"method": "r²SCAN", "program": "dft", "energy_above_hull_meV_per_atom": 5, "magnetic_order": "none"}, "notes_on_the_results": {"notes": ["By Löwdin's projections, In's p orbital along the axis of Vzz holds 0.38 electrons, and the two across it 0.39 each on average. These counts move charge from anions to cations, so they compare only between sites with like neighbours, and to about 0.03 electron. So small an imbalance says little about the gradient.", "Where the asymmetry is near 1, Vzz's sign and axis say little."]}, "run_times": {"this_property": ["r²SCAN single point with electric field gradients (14 atoms, 245 k-points): 4 s on 16 vCPUs (AMD EPYC).", "r²SCAN single point (14 atoms, 245 k-points): 6 s on 16 vCPUs (AMD EPYC).", "Together these used 2.7 vCPU-minutes."]}}